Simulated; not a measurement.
{"formula": "Tl4Si5O12", "space_group": "C2/c", "property": "effective masses", "method": {"name": "r²SCAN without spin–orbit coupling or phonons, as the bare bands' conductivity masses, averaged over each edge's carriers at 300 K", "program": "The DFT code and BoltzTraP2 26.3.1", "known_error": "We have no test on bands as narrow as its holes', whose masses depend strongly on the functional, and whose real carriers often hop as small polarons, while in our tests the electrons' masses of 12 semiconductors were 8% off HSE06's."}, "notes": ["A carrier's mass is the harmonic mean over directions.", "The distance to the next band is the least at one k-point, among the states within 0.1 eV of the edge.", "Spin–orbit coupling on its heavy atoms can change the masses markedly.", "Values are capped at 50 mₑ. A heavier mass is only rough, and the interpolation's noise can make it far too light.", "Coordinates of k are in the reciprocal axes of the conventional cell.", "The remaining notes are on the crystal's structure and ground state.", "The gap in r²SCAN is typically 20 to 30% too narrow, by our tests.", "With spin–orbit coupling a gap in r²SCAN is usually too narrow, so it needn't be nearer the real one than the gap without."], "caution": "The crystal's structure or ground state is in some doubt; see the notes after the results.", "structure": {"cell": {"a": 9.233, "b": 11.665, "c": 13.212, "beta": 94.71}, "sites": [["Tl", "8f", 0.1018, 0.0297, 0.3771], ["Tl", "8f", 0.1683, 0.202, 0.6307], ["Si", "4e", 0, 0.4899, 0.25], ["Si", "8f", 0.0574, 0.3048, 0.0814], ["Si", "8f", 0.2261, 0.3926, 0.8974], ["O", "8f", 0.0512, 0.4127, 0.1588], ["O", "8f", 0.0936, 0.238, 0.4377], ["O", "8f", 0.1061, 0.3557, 0.9748], ["O", "8f", 0.1352, 0.4304, 0.7911], ["O", "8f", 0.1652, 0.0093, 0.0592], ["O", "8f", 0.1865, 0.2226, 0.1327]], "relaxed_in": "r²SCAN", "starting_structure": "a measured one from the Crystallography Open Database"}, "values": {"electron_mass_mₑ": 1.1, "electron_masses_by_direction_mₑ": {"along b": 0.66, "along a": 0.9, "normal to the ab plane": 9.8}, "electron_density_of_states_mass_mₑ": 1.9, "effective_density_of_conduction_states_at_300_K_per_cm3": 6.7e+19, "conduction_bottom_at": "Γ", "distance_to_the_next_conduction_band_eV": 0.0, "hole_mass_mₑ": 4.1, "hole_masses_by_direction_mₑ": {"normal to the ab plane": 1.6, "along a": 9.7, "along b": "over 50"}, "hole_density_of_states_mass_mₑ": 6.3, "effective_density_of_valence_states_at_300_K_per_cm3": 3.9e+20, "valence_top_at": "near k = (0, 0.34, 0)", "distance_to_the_next_valence_band_eV": 0.06}, "ground_state": {"method": "r²SCAN", "program": "dft", "energy_above_hull_meV_per_atom": 0, "magnetic_order": "none"}, "notes_on_the_results": {"notes": ["The valence band comes within 0.02 eV of its top at Γ too.", "Holes, whose edge lies at a point near k = (0, 0.34, 0): 1.62 mₑ normal to the ab plane, 9.66 along a and 87 along b, with a harmonic mean of 4.10. Their band comes within 0.02 eV of that edge at Γ, where the gap counts as direct. Their density-of-states mass, with all bands and valleys, is 6.26 mₑ. At the edge's own wavevector, the next band lies 0.20 eV lower. Among the states within 0.1 eV of the edge, that vertical distance falls to about 0.06 eV.", "The remaining notes are on the crystal's structure and ground state.", "The ground state's band edges weren't searched for again with spin–orbit coupling, so its gap with that may be too wide."]}, "run_times": {"this_property": ["r²SCAN single point with band energies, 7 runs (42 atoms, 18 k-points): from 9 s (bands at 1 k-point) to 86 s (bands at 320 k-points) on 16 vCPUs (AMD EPYC), summing to 5.1 min.", "BoltzTraP2, band interpolation and Boltzmann transport (42 atoms, 9 bands, 577 irreducible k-points): 16 s on 4 vCPUs (AMD EPYC).", "Together these used 83 vCPU-minutes."]}}